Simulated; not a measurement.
{"formula": "InGa2Sb3", "space_group": "Cc", "property": "surface energy and band edges", "of": {"face": "(1 1 -1)", "terminations": ["InGa, with Sb at 0.49 Å beneath it as cut", "2 Sb, with InGa at 0.41 Å beneath it as cut"]}, "method": {"name": "r²SCAN+rVV10 on a slab", "program": "dft"}, "notes": ["The cut breaks 4.6 Ga–Sb (2.64 to 2.66 Å) and 4.6 In–Sb (2.80 to 2.81 Å) bonds per nm², for the two new faces together.", "The slab's two sides differ, so its energy and stress are their means, and any pair of numbers is in the order of the terminations.", "The slab is bare and stoichiometric. A learned potential (PET-OMat) chose its cut.", "The values leave out spin–orbit coupling.", "The remaining notes are on the crystal's structure and ground state.", "The ground state's two gaps alone don't show whether spin–orbit coupling has inverted the bands.", "With spin–orbit coupling a gap in r²SCAN+rVV10 is usually too narrow, unless the bands are inverted, so it needn't be nearer the real one than the gap without."], "caution": "Some of these results are doubtful; see the notes after them.", "structure": {"cell": {"a": 7.64, "b": 13.249, "c": 7.629, "beta": 109.3}, "sites": [["In", "4a", 0, 0.0855, 0], ["Ga", "4a", 0.0002, 0.4168, -0.0002], ["Ga", "4a", 0.4995, 0.246, 0.9993], ["Sb", "4a", 0.3652, 0.4079, 0.1119], ["Sb", "4a", 0.3684, 0.2412, 0.6294], ["Sb", "4a", 0.3898, 0.0817, 0.1312]], "relaxed_in": "r²SCAN+rVV10", "starting_structure": "a calculated one from the Alexandria database", "slab": {"atoms": 36, "thickness_A": 16.9, "surface_cell": {"a": 7.65, "b": 8.83, "gamma": 106.8}}}, "values": {"mean_surface_energy_J_per_m2": null, "ionisation_energy_eV": null, "electron_affinity_eV": null}, "ground_state": {"method": "r²SCAN+rVV10", "program": "dft", "energy_above_hull_meV_per_atom": 7, "magnetic_order": "none"}, "notes_on_the_results": {"notes": ["As cut, the slab has an electric field inside, from a polar cut or from charge that passes between its sides, and it wasn't relaxed. Another termination of this face needn't have one. Such a field tilts a slab's levels, and makes its energy depend on its thickness. So its figures are unreliable, and none is given as a value.", "The remaining notes are on the crystal's structure and ground state.", "In r²SCAN+rVV10, a gap as narrow as this crystal's is often half the real one, or less."], "on_the_method": {"known_error": "None applies, since it gives no value."}}, "run_times": {"this_property": ["The learned potential PET-OMat, first guess at the structure, which DFT may not use (12 atoms): 8 s on 4 vCPUs (Intel Xeon).", "The learned potential PET-OMat, screening and relaxations of candidate slabs, 5 runs (at most 128 atoms): from 48 s (1 face) to 4.6 min (14 faces) on 16 vCPUs, summing to 9.3 min.", "r²SCAN+rVV10 relaxation in a fixed cell, 6 runs (9 k-points, cell with vacuum): from 29 s (24 atoms, 4 steps) to 1.9 min (60 atoms, 7 steps) on 16 vCPUs, summing to 7.2 min.", "r²SCAN+rVV10 single point, 8 runs: from 15 s (12 atoms, 80 k-points) to 6.8 min (12 atoms, 672 k-points) on 4 vCPUs, summing to 16 min.", "r²SCAN+rVV10 single point (36 atoms, 16 k-points, cell with vacuum): 4 s on one H100 GPU.", "r²SCAN+rVV10 single point, 25 runs: from 14 s (12 atoms, 96 k-points) to 7.5 min (72 atoms, 32 k-points, cell with vacuum) on 16 vCPUs (AMD EPYC), summing to 45 min.", "r²SCAN+rVV10 single point with band energies, 3 runs (cell with vacuum): from 75 s (36 atoms, 16 k-points, bands at 20 k-points) to 4.7 min (60 atoms, 12 k-points, bands at 17 k-points) on 16 vCPUs (AMD EPYC), summing to 9.1 min.", "r²SCAN+rVV10 single point with band energies, 2 runs (12 atoms, bands at 1 k-point): 18 s (36 k-points) and 21 s (4×4×4 k-mesh) on 4 vCPUs.", "HSE06 single point with band energies (12 atoms, 36 k-points, bands at 1 k-point): 40 s on 16 vCPUs (AMD EPYC).", "HSE06 single point, 3 runs (cell with vacuum): from 11 min (24 atoms, 9 k-points) to 35 min (36 atoms, 6 k-points) on 16 vCPUs (AMD EPYC), summing to 80 min.", "Together these used 42 vCPU-hours and 4 s of an H100.", "These runs were for 8 cuts of its faces together."]}}